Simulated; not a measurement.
{"material": "Zr₂Si on AlGaN₂(0001)", "family": "contacts to nitride semiconductors", "design": {"semiconductor": "AlGaN2", "face": "(0001)", "contact": "Zr2Si"}, "name": "Zr₂Si on AlGaN₂(0001)", "semiconductor": "AlGaN2", "semiconductor_face": "(0001)", "contact": "Zr2Si", "contact_structure": "relaxed from COD 2310931", "contact_space_group": "I4/mcm", "spin": "none, so any magnetic order is left out", "terminating_element": null, "segregated_element": null, "method": "Periodic cells of alternating semiconductor and contact, each with two interfaces and its own orientation of the contact, which takes the strain. The learned potential PET-MAD chose each cell's endings and arrangement. Our DFT code then relaxed all but the semiconductor's middle in r²SCAN (PAW, 480 eV). A barrier joins r²SCAN's Fermi level to the bulk's HSE06 band edges through the electrostatic potential in that middle, with spin–orbit coupling in the valence edge. It is the named face's, and the interface energy is the mean of that face's and the opposite one's. The interface energy is against the bulk semiconductor and the strained contact, whose strain energy is the learned potential's, at the chemical potentials given, which are in the middle of any range that is left free, and against the pure element for any added atoms. That with no reservoir has each cell at the potentials that favour it least, of those that the two crystals allow with the difference between the two mixed elements held as given. A relaxation has settled once its forces are under 0.12 eV/Å and the next step promises under 0.03 eV, or once they are under 0.35 eV/Å and two steps have gained under 0.03 eV.", "check_against_measurements": {"summary": "This method failed its comparison with measurements on such contacts. Against published electron barriers of 13 contacts on GaN and AlN, it was 1.16 eV off (root mean square), though studies of n-type and p-type layers differ by more than that among themselves. Within one study, the difference between two contacts was 1.00 eV off, which is worse than the 0.42 eV of predicting none. AlGaN₂, BN, most compounds and interface energies are unchecked. That comparison came before the search was made to favour stoichiometric faces, and a rerun of most of its cases was still worse than predicting none. The calculated gaps of GaN and AlN are 3.15 and 5.61 eV, against a measured 3.43 (Liu et al., MRS Proceedings) and 6.02 (Physical Review B 82, 075208, 2010). So these values are this method's, and aren't known to be a real contact's.", "properties": {}}, "notes": ["across this face the ordered alloy is a stack of pure planes, and each face is tried with only three of its four endings, so which parent compound's layer the contact meets, and a surplus of up to a plane, needn't be a preference", "on this polar face the barrier is rough, as the potential's slope in the semiconductor's middle is followed in a straight line to the face", "every interface is clean and at 0 K; the search lets the outer 3 to 4 Å of each crystal mix, which for a reactive metal can take up most or all of the contact, as that may be only 11 Å thick", "the search is short and can miss the lowest arrangement, and the barriers have no image lowering or band bending", "the k-mesh is shifted to leave out the zone's centre, so states at a band's very edge aren't sampled; a negative barrier means that the Fermi level lies in the band, and its size is rough", "VASP supplied the band edges' small steps from the k-mesh to the true extrema, and the spin–orbit shift", "the two mixed elements' chemical potentials differ as the energies of formation of AlN and GaN do, or as nearly as the contact allows", "in choosing the cells, any more or less N than a stoichiometric face has was priced at whichever end of the semiconductor's range of chemical potentials favours it least", "AlGaN₂ is an ordered crystal, which stands for the alloy with equal parts", "the search could add or remove outer atoms, so the element that meets the contact needn't be the one that usually ends this face"], "caution": "Some of these results are doubtful; see the notes after them.", "electron_barrier_eV": 0.58, "hole_barrier_eV": 3.61, "hse06_band_gap_eV": 4.18, "interface_energy_J_per_m2": -0.07, "interface_energy_with_no_reservoir_J_per_m2": 1.27, "values_are": "means over the cells", "cells_without_a_result": 0, "barrier_standard_error_eV": 0.34, "barrier_standard_error_is": "from these cells' scatter", "chemical_potentials_against_the_elements_eV": {"Al": -2.6, "Ga": -0.65, "N": -0.65, "Zr": -0.63, "Si": -1.25}, "cells": [{"contact_face": "(110)", "contact_strains_percent": [2.9, 0.6], "area_angstrom2": 25.7, "formula": "Al12Ga11N27Si6Zr16", "electron_barrier_eV": 0.24, "hole_barrier_eV": 3.94, "interface_energy_J_per_m2": -0.19, "rough_electron_barrier_at_the_opposite_face_eV": 1.87, "depth_of_the_deepest_atom_whose_bonding_differs_from_the_bulks_angstrom": 5.0, "k_mesh": [6, 6, 1], "largest_force_eV_per_angstrom": 0.047, "relaxation_settled": true, "thickest_mixed_layer_angstrom": 2.1, "contact_atoms": 22, "contact_atoms_over_3.6_angstrom_from_the_semiconductors": 11, "structure_from_the_learned_potential": {"lattice_angstrom": [[0.0, 5.448, 0.0], [-4.718, -2.724, 0.0], [-1.192, -2.418, 38.961]], "species": ["Zr", "Zr", "Zr", "N", "N", "N", "Zr", "Ga", "Ga", "N", "N", "N", "Al", "Al", "Al", "N", "N", "N", "Ga", "Ga", "Ga", "N", "N", "N", "Al", "Al", "Al", "N", "N", "N", "Ga", "Ga", "Ga", "N", "N", "N", "Al", "Al", "Al", "N", "N", "N", "Ga", "Ga", "Ga", "Al", "Al", "N", "N", "N", "Al", "Zr", "N", "N", "N", "Zr", "Zr", "Zr", "Si", "Si", "Zr", "Zr", "Zr", "Zr", "Si", "Si", "Zr", "Zr", "Zr", "Zr", "Si", "Si"], "cartesian_positions_angstrom": [[-1.491, 2.698, -14.024], [-3.123, 0.001, -12.764], [-4.652, 2.71, -12.759], [-0.381, 2.022, -12.315], [-2.923, 0.086, -10.583], [-4.676, 2.488, -10.581], [-0.044, 1.845, -10.187], [-1.595, 4.331, -9.832], [-2.974, 1.937, -9.827], [-0.004, 1.818, -7.955], [-3.144, 1.817, -7.886], [-1.574, -0.91, -7.888], [-0.004, 0.012, -7.322], [-3.158, -0.005, -7.321], [-1.559, 2.717, -7.29], [-3.149, -0.001, -5.436], [-0.001, 0.004, -5.437], [-1.571, 2.723, -5.418], [-4.716, -0.909, -4.754], [-1.573, 4.544, -4.759], [-3.15, 1.815, -4.759], [-4.718, -0.908, -2.798], [-1.573, 4.54, -2.798], [-3.145, 1.816, -2.798], [-3.145, 0.0, -2.226], [0.0, 0.0, -2.226], [-1.573, 2.724, -2.226], [-3.145, 0.0, -0.334], [0.0, 0.0, -0.334], [-1.573, 2.724, -0.334], [-4.718, -0.908, 0.334], [-1.573, 4.54, 0.334], [-3.145, 1.816, 0.334], [-4.718, -0.908, 2.3], [-1.573, 4.54, 2.3], [-3.145, 1.816, 2.3], [-3.145, 0.0, 2.872], [0.0, 0.0, 2.872], [-1.573, 2.724, 2.872], [-3.146, 0.001, 4.786], [0.01, -0.043, 4.78], [-1.607, 2.758, 4.78], [-4.737, -0.916, 5.478], [-1.59, 4.578, 5.439], [-3.124, 1.786, 5.438], [-1.199, 2.74, 7.617], [-4.516, 3.038, 7.615], [-2.961, 1.916, 7.561], [-1.392, -0.799, 7.56], [0.222, 1.943, 8.685], [-2.823, 0.185, 8.558], [-0.524, 1.503, 10.555], [-2.358, 0.455, 10.452], [-3.881, -2.068, 11.776], [-0.578, 3.106, 11.774], [-3.498, 1.458, 12.223], [-2.051, -1.05, 12.229], [-0.31, 1.631, 13.646], [-0.32, 4.375, 14.645], [-2.655, 2.971, 14.647], [-2.701, 0.248, 15.32], [-1.059, 2.92, 16.915], [0.431, 0.337, 16.917], [-2.675, 0.266, 18.394], [-2.67, 2.991, 19.238], [-0.317, 4.35, 19.241], [-0.314, 1.626, 20.084], [-3.413, 1.568, 21.567], [-1.931, -1.027, 21.566], [-0.344, 1.617, 23.107], [-0.283, 4.346, 23.838], [-2.681, 3.003, 23.891]]}, "structure_relaxed_in_r2scan": {"lattice_angstrom": [[0.0, 5.448, 0.0], [-4.718, -2.724, 0.0], [-1.225, -2.398, 38.9]], "species": ["Zr", "Zr", "Zr", "N", "N", "N", "Zr", "Ga", "Ga", "N", "N", "N", "Al", "Al", "Al", "N", "N", "N", "Ga", "Ga", "Ga", "N", "N", "N", "Al", "Al", "Al", "N", "N", "N", "Ga", "Ga", "Ga", "N", "N", "N", "Al", "Al", "Al", "N", "N", "N", "Ga", "Ga", "Ga", "Al", "Al", "N", "N", "N", "Al", "Zr", "N", "N", "N", "Zr", "Zr", "Zr", "Si", "Si", "Zr", "Zr", "Zr", "Zr", "Si", "Si", "Zr", "Zr", "Zr", "Zr", "Si", "Si"], "cartesian_positions_angstrom": [[-1.464, 2.661, -14.032], [-3.08, 0.033, -12.736], [-4.653, 2.65, -12.749], [-0.343, 2.054, -12.288], [-2.921, 0.068, -10.532], [-4.674, 2.488, -10.538], [-0.039, 1.834, -10.227], [-1.572, 4.325, -9.817], [-2.971, 1.917, -9.817], [-0.01, 1.821, -7.937], [-3.143, 1.816, -7.858], [-1.571, -0.909, -7.858], [-0.003, 0.016, -7.327], [-3.161, -0.006, -7.328], [-1.558, 2.716, -7.3], [-3.149, -0.002, -5.423], [0.0, 0.004, -5.423], [-1.57, 2.722, -5.407], [-4.716, -0.909, -4.761], [-1.573, 4.542, -4.769], [-3.148, 1.814, -4.769], [-4.718, -0.908, -2.798], [-1.573, 4.54, -2.798], [-3.145, 1.816, -2.798], [-3.145, 0.0, -2.226], [0.0, 0.0, -2.226], [-1.573, 2.724, -2.226], [-3.145, 0.0, -0.334], [0.0, 0.0, -0.334], [-1.573, 2.724, -0.334], [-4.718, -0.908, 0.334], [-1.573, 4.54, 0.334], [-3.145, 1.816, 0.334], [-4.718, -0.908, 2.3], [-1.573, 4.54, 2.3], [-3.145, 1.816, 2.3], [-3.145, 0.0, 2.872], [0.0, 0.0, 2.872], [-1.573, 2.724, 2.872], [-3.149, -0.003, 4.786], [0.012, -0.044, 4.768], [-1.605, 2.755, 4.768], [-4.741, -0.922, 5.48], [-1.585, 4.575, 5.446], [-3.121, 1.787, 5.446], [-1.213, 2.745, 7.641], [-4.52, 3.024, 7.64], [-2.962, 1.919, 7.547], [-1.392, -0.802, 7.547], [0.2, 1.931, 8.66], [-2.84, 0.176, 8.576], [-0.542, 1.498, 10.587], [-2.363, 0.45, 10.415], [-3.881, -2.07, 11.782], [-0.584, 3.114, 11.781], [-3.483, 1.462, 12.227], [-2.044, -1.034, 12.238], [-0.317, 1.624, 13.666], [-0.324, 4.374, 14.645], [-2.656, 2.961, 14.642], [-2.701, 0.245, 15.393], [-1.073, 2.91, 16.919], [0.42, 0.326, 16.914], [-2.677, 0.258, 18.38], [-2.687, 2.977, 19.226], [-0.318, 4.345, 19.23], [-0.318, 1.622, 20.068], [-3.418, 1.556, 21.552], [-1.944, -1.023, 21.529], [-0.36, 1.618, 23.044], [-0.321, 4.349, 23.813], [-2.688, 3.012, 23.841]]}}, {"contact_face": "(112)", "contact_strains_percent": [1.2, 0.6], "area_angstrom2": 51.4, "formula": "Al24Ga23N55Si11Zr25", "electron_barrier_eV": 0.91, "hole_barrier_eV": 3.27, "interface_energy_J_per_m2": 0.04, "rough_electron_barrier_at_the_opposite_face_eV": 2.0, "k_mesh": [6, 4, 1], "largest_force_eV_per_angstrom": 0.094, "relaxation_settled": true, "thickest_mixed_layer_angstrom": 2.3, "contact_atoms": 36, "contact_atoms_over_3.6_angstrom_from_the_semiconductors": 16, "structure_from_the_learned_potential": {"lattice_angstrom": [[0.0, 5.448, 0.0], [-9.436, 0.0, 0.0], [1.948, -1.322, 35.218]], "species": ["Zr", "Zr", "N", "Si", "Si", "Zr", "Zr", "Zr", "Zr", "N", "N", "N", "N", "N", "N", "Ga", "Ga", "Ga", "Ga", "Ga", "N", "N", "N", "N", "Al", "N", "N", "Al", "Al", "Al", "Al", "Al", "N", "N", "N", "N", "N", "N", "Ga", "Ga", "Ga", "Ga", "Ga", "Ga", "N", "N", "N", "N", "N", "N", "Al", "Al", "Al", "Al", "Al", "Al", "N", "N", "N", "N", "N", "N", "Ga", "Ga", "Ga", "Ga", "Ga", "Ga", "N", "N", "N", "N", "N", "N", "Al", "Al", "Al", "Al", "Al", "Al", "N", "N", "N", "N", "N", "N", "Ga", "Ga", "Ga", "Ga", "Ga", "Ga", "Al", "N", "N", "N", "N", "N", "Al", "Al", "Al", "Al", "Al", "N", "Zr", "N", "N", "N", "N", "N", "Zr", "Zr", "Si", "Zr", "N", "Zr", "Si", "Si", "Zr", "Zr", "Zr", "Zr", "Si", "Zr", "Si", "Zr", "Zr", "Zr", "Si", "Zr", "Si", "Zr", "Zr", "Zr", "Si", "Zr", "Si", "Zr"], "cartesian_positions_angstrom": [[-7.895, 4.382, -14.402], [-3.165, 0.432, -13.644], [-2.071, 2.102, -13.206], [-0.73, 4.589, -13.07], [-5.552, 4.469, -13.077], [-6.204, 1.674, -12.536], [-0.125, 1.74, -12.508], [-3.138, 3.362, -11.99], [-7.87, 4.56, -10.944], [-7.872, 2.458, -10.84], [-4.713, 2.686, -10.577], [-3.143, 5.31, -10.626], [-0.138, 0.182, -10.608], [-1.577, 2.713, -10.491], [-6.164, 0.189, -10.622], [-3.142, 1.631, -9.817], [-6.306, 1.855, -9.736], [-1.53, 4.57, -9.831], [-4.765, 4.57, -9.864], [-9.426, 1.846, -9.713], [-6.299, 1.835, -7.859], [-3.149, 1.786, -7.898], [-1.568, 4.545, -7.897], [-4.724, 4.536, -7.923], [-6.341, 5.418, -7.349], [-9.423, 1.831, -7.839], [-7.865, 4.532, -7.969], [-9.385, 5.418, -7.333], [-1.578, 2.728, -7.301], [-4.713, 2.727, -7.304], [-7.862, 2.794, -7.297], [-3.149, 5.428, -7.293], [-6.291, 5.448, -5.448], [-7.863, 2.73, -5.416], [-3.149, 5.443, -5.423], [-4.714, 2.726, -5.431], [-0.0, -0.001, -5.437], [-1.58, 2.724, -5.428], [-7.863, 4.547, -4.755], [-9.434, 1.813, -4.76], [-4.728, 4.543, -4.754], [-6.293, 1.812, -4.761], [-1.567, 4.542, -4.754], [-3.147, 1.814, -4.75], [-7.864, 4.54, -2.798], [-9.436, 1.816, -2.798], [-4.718, 4.54, -2.798], [-6.291, 1.816, -2.798], [-1.573, 4.54, -2.798], [-3.145, 1.816, -2.798], [-6.291, 5.448, -2.226], [-7.864, 2.724, -2.226], [-3.145, 5.448, -2.226], [-4.718, 2.724, -2.226], [0.0, 0.0, -2.226], [-1.573, 2.724, -2.226], [-6.291, 5.448, -0.334], [-7.864, 2.724, -0.334], [-3.145, 5.448, -0.334], [-4.718, 2.724, -0.334], [0.0, 0.0, -0.334], [-1.573, 2.724, -0.334], [-7.864, 4.54, 0.334], [-9.436, 1.816, 0.334], [-4.718, 4.54, 0.334], [-6.291, 1.816, 0.334], [-1.573, 4.54, 0.334], [-3.145, 1.816, 0.334], [-7.864, 4.54, 2.3], [-9.436, 1.816, 2.3], [-4.718, 4.54, 2.3], [-6.291, 1.816, 2.3], [-1.573, 4.54, 2.3], [-3.145, 1.816, 2.3], [-6.291, 5.448, 2.872], [-7.864, 2.724, 2.872], [-3.145, 5.448, 2.872], [-4.718, 2.724, 2.872], [0.0, 0.0, 2.872], [-1.573, 2.724, 2.872], [-6.283, 5.443, 4.784], [-7.871, 2.71, 4.767], [-3.152, 5.455, 4.795], [-4.708, 2.736, 4.8], [-0.013, 0.008, 4.765], [-1.571, 2.72, 4.778], [-7.881, 4.533, 5.363], [-9.442, 1.813, 5.433], [-4.713, 4.55, 5.44], [-6.29, 1.821, 5.394], [-1.573, 4.534, 5.409], [-3.133, 1.823, 5.444], [-6.385, 0.004, 7.86], [-1.562, 4.53, 7.369], [-7.902, 4.519, 7.31], [-6.293, 1.81, 7.364], [-3.118, 1.828, 7.444], [-4.711, 4.563, 7.536], [-4.728, 2.678, 7.978], [-3.052, 5.462, 7.983], [-0.016, 5.419, 7.937], [-7.842, 2.725, 7.926], [-1.545, 2.761, 8.012], [-9.433, 1.806, 7.44], [-4.918, 4.806, 10.229], [-4.765, 2.732, 9.852], [0.095, 5.311, 9.829], [-7.773, 2.872, 9.803], [-2.948, 5.429, 9.892], [-1.483, 2.836, 9.924], [-9.298, 1.758, 10.717], [-3.096, 1.872, 10.77], [-7.767, 4.614, 10.251], [-6.286, 2.489, 11.42], [-5.532, 0.613, 11.765], [-1.518, 4.546, 11.393], [-8.391, 2.86, 13.138], [-3.554, 3.091, 13.159], [-7.43, 0.087, 12.979], [-4.35, 0.248, 13.365], [-1.306, 1.531, 13.738], [-5.978, 3.047, 14.706], [-3.578, 1.69, 15.521], [0.244, 4.298, 15.405], [-8.354, 1.556, 15.336], [-2.697, 4.371, 15.493], [-5.966, 0.223, 16.124], [-1.224, 1.723, 16.976], [-8.301, 0.289, 17.683], [-4.489, 3.068, 17.768], [-3.618, 0.346, 17.739], [-7.447, 3.006, 17.674], [-1.233, 4.36, 18.457], [-5.97, 0.429, 19.344], [-3.613, 4.496, 20.079], [0.31, 1.659, 20.062], [-8.263, 4.374, 19.936], [-2.787, 1.734, 19.998]]}, "structure_relaxed_in_r2scan": {"lattice_angstrom": [[0.0, 5.448, 0.0], [-9.436, 0.0, 0.0], [1.754, -1.277, 35.209]], "species": ["Zr", "Zr", "N", "Si", "Si", "Zr", "Zr", "Zr", "Zr", "N", "N", "N", "N", "N", "N", "Ga", "Ga", "Ga", "Ga", "Ga", "N", "N", "N", "N", "Al", "N", "N", "Al", "Al", "Al", "Al", "Al", "N", "N", "N", "N", "N", "N", "Ga", "Ga", "Ga", "Ga", "Ga", "Ga", "N", "N", "N", "N", "N", "N", "Al", "Al", "Al", "Al", "Al", "Al", "N", "N", "N", "N", "N", "N", "Ga", "Ga", "Ga", "Ga", "Ga", "Ga", "N", "N", "N", "N", "N", "N", "Al", "Al", "Al", "Al", "Al", "Al", "N", "N", "N", "N", "N", "N", "Ga", "Ga", "Ga", "Ga", "Ga", "Ga", "Al", "N", "N", "N", "N", "N", "Al", "Al", "Al", "Al", "Al", "N", "Zr", "N", "N", "N", "N", "N", "Zr", "Zr", "Si", "Zr", "N", "Zr", "Si", "Si", "Zr", "Zr", "Zr", "Zr", "Si", "Zr", "Si", "Zr", "Zr", "Zr", "Si", "Zr", "Si", "Zr", "Zr", "Zr", "Si", "Zr", "Si", "Zr"], "cartesian_positions_angstrom": [[-7.813, 4.356, -14.435], [-3.066, 0.387, -13.677], [-2.262, 2.227, -13.415], [-0.693, 4.623, -13.114], [-5.476, 4.453, -13.113], [-6.222, 1.667, -12.58], [-0.137, 1.775, -12.583], [-3.133, 3.374, -11.999], [-7.872, 4.58, -11.12], [-7.872, 2.477, -10.879], [-4.711, 2.696, -10.55], [-3.142, 5.326, -10.589], [-0.116, 0.156, -10.605], [-1.571, 2.708, -10.526], [-6.193, 0.169, -10.613], [-3.144, 1.647, -9.823], [-6.325, 1.852, -9.758], [-1.524, 4.57, -9.841], [-4.773, 4.574, -9.864], [-9.4, 1.841, -9.752], [-6.302, 1.834, -7.86], [-3.145, 1.794, -7.89], [-1.566, 4.545, -7.889], [-4.728, 4.544, -7.905], [-6.343, 5.422, -7.344], [-9.426, 1.829, -7.854], [-7.864, 4.526, -7.879], [-9.384, 5.42, -7.336], [-1.573, 2.73, -7.313], [-4.717, 2.731, -7.317], [-7.865, 2.784, -7.295], [-3.149, 5.429, -7.306], [-6.284, 5.454, -5.43], [-7.863, 2.72, -5.4], [-3.147, 5.443, -5.42], [-4.715, 2.725, -5.426], [-0.007, 0.004, -5.424], [-1.576, 2.724, -5.423], [-7.862, 4.547, -4.773], [-9.435, 1.812, -4.762], [-4.725, 4.542, -4.763], [-6.291, 1.812, -4.763], [-1.568, 4.543, -4.762], [-3.146, 1.814, -4.762], [-7.864, 4.54, -2.798], [-9.436, 1.816, -2.798], [-4.718, 4.54, -2.798], [-6.291, 1.816, -2.798], [-1.573, 4.54, -2.798], [-3.145, 1.816, -2.798], [-6.291, 5.448, -2.226], [-7.864, 2.724, -2.226], [-3.145, 5.448, -2.226], [-4.718, 2.724, -2.226], [0.0, 0.0, -2.226], [-1.573, 2.724, -2.226], [-6.291, 5.448, -0.334], [-7.864, 2.724, -0.334], [-3.145, 5.448, -0.334], [-4.718, 2.724, -0.334], [0.0, 0.0, -0.334], [-1.573, 2.724, -0.334], [-7.864, 4.54, 0.334], [-9.436, 1.816, 0.334], [-4.718, 4.54, 0.334], [-6.291, 1.816, 0.334], [-1.573, 4.54, 0.334], [-3.145, 1.816, 0.334], [-7.864, 4.54, 2.3], [-9.436, 1.816, 2.3], [-4.718, 4.54, 2.3], [-6.291, 1.816, 2.3], [-1.573, 4.54, 2.3], [-3.145, 1.816, 2.3], [-6.291, 5.448, 2.872], [-7.864, 2.724, 2.872], [-3.145, 5.448, 2.872], [-4.718, 2.724, 2.872], [0.0, 0.0, 2.872], [-1.573, 2.724, 2.872], [-6.279, 5.439, 4.77], [-7.871, 2.71, 4.758], [-3.15, 5.454, 4.781], [-4.711, 2.738, 4.79], [-0.012, 0.01, 4.757], [-1.568, 2.718, 4.767], [-7.877, 4.534, 5.373], [-9.442, 1.814, 5.451], [-4.71, 4.552, 5.461], [-6.293, 1.815, 5.405], [-1.572, 4.532, 5.415], [-3.133, 1.822, 5.449], [-6.397, 0.003, 7.918], [-1.561, 4.528, 7.358], [-7.897, 4.515, 7.298], [-6.302, 1.809, 7.357], [-3.116, 1.822, 7.418], [-4.716, 4.558, 7.513], [-4.728, 2.669, 7.97], [-3.05, 5.458, 7.992], [-0.009, 5.407, 7.942], [-7.845, 2.732, 7.943], [-1.562, 2.765, 8.045], [-9.442, 1.806, 7.442], [-4.872, 4.739, 10.234], [-4.779, 2.696, 9.821], [0.111, 5.29, 9.804], [-7.777, 2.896, 9.804], [-2.947, 5.422, 9.881], [-1.517, 2.814, 9.939], [-9.33, 1.735, 10.66], [-3.128, 1.84, 10.797], [-7.796, 4.615, 10.327], [-6.309, 2.42, 11.397], [-5.434, 0.626, 11.696], [-1.513, 4.498, 11.494], [-8.481, 2.896, 13.086], [-3.622, 3.106, 13.144], [-7.444, 0.095, 12.992], [-4.39, 0.26, 13.364], [-1.371, 1.478, 13.732], [-6.046, 3.06, 14.691], [-3.634, 1.724, 15.51], [0.176, 4.344, 15.37], [-8.427, 1.606, 15.285], [-2.773, 4.396, 15.507], [-6.03, 0.248, 16.129], [-1.282, 1.754, 16.939], [-8.374, 0.302, 17.638], [-4.553, 3.097, 17.729], [-3.68, 0.393, 17.733], [-7.512, 3.03, 17.624], [-1.315, 4.364, 18.416], [-6.034, 0.45, 19.346], [-3.68, 4.463, 20.046], [0.26, 1.719, 19.953], [-8.36, 4.42, 19.902], [-2.77, 1.695, 20.048]]}}], "notes_on_the_results": {"notes": ["in cell 1 one or more of the contact's atoms have at least four N neighbours, as in their nitride, which the mixed layer's thickness can miss; the barrier is that of this reacted interface", "in cells 1 and 2 the two interfaces together hold much more N than the semiconductor's formula gives, as the search could add and remove atoms; a real contact with less N to draw on could have another barrier", "in all of its cells the two crystals have mixed, so the interface isn't abrupt: the barrier there is that of the mixed layer found, and not of the contact's own crystal and face, and the interface energy includes the heat of that reaction, as far as this thin cell and short search let it go", "the search could add or remove atoms at the chemical potentials given, as if from a reservoir, and the interface energy includes what that gained; had the two crystals been their only source, with pure elements left over or the alloy's proportions shifted, the same cells would give 1.27 J/m², or less if those elements reacted in turn"]}, "run_times": ["structure search with the learned potential PET-MAD, 4 runs (72 to 138 atoms): 392 to 701 s each on 16 vCPUs (AMD EPYC).", "r²SCAN relaxation in our DFT code, 2 runs (72 to 138 atoms): 105 to 431 s each on 16 vCPUs (AMD EPYC).", "r²SCAN single point in our DFT code (72 atoms): 131 s on 16 vCPUs (AMD EPYC).", "r²SCAN single point in our DFT code (138 atoms): 148 s on 16 vCPUs (AMD EPYC)."]}